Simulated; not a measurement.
{"series": "Ni through openings in monolayer 1T-PtS₂", "what_changes": "the opening", "about": "These values are gathered from the members' own records, and the series may have further members that aren't given here. A pair of members is compared in the methods that have both. The methods disagree on it if two put it in opposite orders, each by more than any stated margin, and it's otherwise too close to tell if one is within that margin. Signs are counted likewise. A percentage is null where the mean size is within the margin. Agreement between methods doesn't show that they're right.", "quantities": [{"quantity": "the barrier for one neutral atom to pass through, from where it lands on the upper face (0 where it falls into the opening; a low one can hide a deep trap, as it leaves out the energy to get away), in eV", "methods_and_checks": ["Plane-wave PAW DFT in our DFT code, on a neutral, free-standing sheet. r²SCAN+rVV10 (in TaS₂ and NbS₂, rev-vdW-DF2) relaxed the minima and paths, which the learned potential PET-MAD-S 1.6 proposed, and the other functionals are single points at its structures. The barriers are unchecked, as we found no measured one for a metal's passage through a known opening. Against related measurements, mostly on supported sheets or bulk crystals, r²SCAN+rVV10 missed two of our marks. Taking a top under the free atom's energy plus 0.3 eV as passable, it gave 4 of 5 reported outcomes (3 of them inferred with DFT's help), but not the only one that was blocked, Au at bilayer silica. For K on graphene it gave a binding 46% (0.46 eV) stronger, and a height just over 7% lower, than those on graphite, against marks of 25% and 7%. It met our marks on 6 bond lengths in graphene's holes (1.2% off on average; 4 are EXAFS fits of N-doped carbon powders) and on adatoms' sites and magnetism (5 of 6 right, but not Co's site). The search can miss a lower path or minimum. A second one, with other random starts and twice the effort, moved 5 of 58 random cases' barriers by over 0.1 eV: one down by 0.4 eV (53%), and four up by 8 to 14%. Another learned potential led DFT to a barrier over 0.1 eV lower in 2 of 27 (by 4 to 5%), and to such a deeper minimum in 1 of 28 (by 7% of its binding). Cells about twice as large moved 10 barriers by 0.05 eV on average (1.5% of their mean, but 45% of the smallest), and their binding energies by up to 7%, though the cases that depend most on the k-mesh weren't among them. In 4 cases VASP, on the same structures, differed by up to 0.02 eV in the barrier (at most 8%) and up to 0.13 eV in the binding energy (29% of that one)."], "members": [{"member": "no defect", "note": "The finer k-mesh moved r²SCAN+rVV10's barrier from 1.89 to 2.19 eV, so it probably depends on the cell's size too.", "r²SCAN+rVV10": 2.19, "HSE06+rVV10": 1.87, "rev-vdW-DF2": 2.39, "RPBE": 2.47}, {"member": "one S vacancy in the upper face", "note": "In r²SCAN+rVV10 the cell's moment is 0 μB at the upper landing and 2 at the top, so the barrier assumes that the spin changes freely on the way.", "r²SCAN+rVV10": 2.33, "HSE06+rVV10": 2.4, "rev-vdW-DF2": 2.38, "RPBE": 2.38}, {"member": "two S vacancies, one in each face and as close as they can be", "note": "In r²SCAN+rVV10 the cell's moment is 0 μB at the upper landing and 2 at the top, so the barrier assumes that the spin changes freely on the way. In r²SCAN+rVV10 the opening holds the atom 1.6 eV more tightly than the perfect sheet does, so getting away costs more than passing. ", "r²SCAN+rVV10": 1.04, "HSE06+rVV10": 0.67, "rev-vdW-DF2": 1.22, "RPBE": 1.08}], "agreement": {"margin": 0.1, "all methods": {"on_each_member's_sign": {"agree": 3, "disagree": 0}, "on_each_pair's_order": {"agree": 2, "disagree": 0, "too_close_to_tell": 1}}, "HSE06+rVV10 against r²SCAN+rVV10": {"on_each_member's_sign": {"agree": 3, "disagree": 0}, "on_each_pair's_order": {"agree": 3, "disagree": 0}, "mean_difference": -0.207, "mean_absolute_difference_as_percent_of_the_mean_size": 13.7, "mean_absolute_difference_in_changes_between_members_as_percent_of_their_mean_size": 34.1}, "rev-vdW-DF2 against r²SCAN+rVV10": {"on_each_member's_sign": {"agree": 3, "disagree": 0}, "on_each_pair's_order": {"agree": 2, "disagree": 0, "too_close_to_tell": 1}, "mean_difference": 0.143, "mean_absolute_difference_as_percent_of_the_mean_size": 7.7, "mean_absolute_difference_in_changes_between_members_as_percent_of_their_mean_size": 11.6}, "RPBE against r²SCAN+rVV10": {"on_each_member's_sign": {"agree": 3, "disagree": 0}, "on_each_pair's_order": {"agree": 2, "disagree": 0, "too_close_to_tell": 1}, "mean_difference": 0.123, "mean_absolute_difference_as_percent_of_the_mean_size": 6.7, "mean_absolute_difference_in_changes_between_members_as_percent_of_their_mean_size": 18.6}}}, {"quantity": "the atom's binding energy in the deepest minimum that was found at the opening with the sheet's atoms in their places, from the free atom (positive where it binds), in eV", "methods_and_checks": ["Plane-wave PAW DFT in our DFT code, on a neutral, free-standing sheet. r²SCAN+rVV10 (in TaS₂ and NbS₂, rev-vdW-DF2) relaxed the minima and paths, which the learned potential PET-MAD-S 1.6 proposed, and the other functionals are single points at its structures. The barriers are unchecked, as we found no measured one for a metal's passage through a known opening. Against related measurements, mostly on supported sheets or bulk crystals, r²SCAN+rVV10 missed two of our marks. Taking a top under the free atom's energy plus 0.3 eV as passable, it gave 4 of 5 reported outcomes (3 of them inferred with DFT's help), but not the only one that was blocked, Au at bilayer silica. For K on graphene it gave a binding 46% (0.46 eV) stronger, and a height just over 7% lower, than those on graphite, against marks of 25% and 7%. It met our marks on 6 bond lengths in graphene's holes (1.2% off on average; 4 are EXAFS fits of N-doped carbon powders) and on adatoms' sites and magnetism (5 of 6 right, but not Co's site). The search can miss a lower path or minimum. A second one, with other random starts and twice the effort, moved 5 of 58 random cases' barriers by over 0.1 eV: one down by 0.4 eV (53%), and four up by 8 to 14%. Another learned potential led DFT to a barrier over 0.1 eV lower in 2 of 27 (by 4 to 5%), and to such a deeper minimum in 1 of 28 (by 7% of its binding). Cells about twice as large moved 10 barriers by 0.05 eV on average (1.5% of their mean, but 45% of the smallest), and their binding energies by up to 7%, though the cases that depend most on the k-mesh weren't among them. In 4 cases VASP, on the same structures, differed by up to 0.02 eV in the barrier (at most 8%) and up to 0.13 eV in the binding energy (29% of that one)."], "members": [{"member": "no defect", "note": "The finer k-mesh moved r²SCAN+rVV10's barrier from 1.89 to 2.19 eV, so it probably depends on the cell's size too.", "HSE06+rVV10": 1.8, "rev-vdW-DF2": 3.17, "RPBE": 2.44}, {"member": "one S vacancy in the upper face", "r²SCAN+rVV10": 4.56, "HSE06+rVV10": 3.9, "rev-vdW-DF2": 4.56, "RPBE": 3.69}, {"member": "two S vacancies, one in each face and as close as they can be", "r²SCAN+rVV10": 4.56, "HSE06+rVV10": 3.95, "rev-vdW-DF2": 4.52, "RPBE": 3.67}]}]}